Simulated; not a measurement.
{"formula": "Sc2GaAl", "space_group": "P4/mmm", "property": "plasma frequency and Fermi velocity", "method": {"name": "r²SCAN", "program": "The DFT code and BoltzTraP2 26.3.1", "known_error": "In our tests on 28 metals, its plasma frequencies missed the measured ones by 13% in the median and were mostly too high, most of all in the magnets Fe and FeSn, at 1.7 and 2.6 times the measured."}, "notes": ["The sums over the Fermi surface are at 300 K, without spin–orbit coupling. The plasma frequency is Drude's, unscreened. All electrons are taken to have one mean free path λ, which isn't calculated. Correlations that make electrons heavier are left out."], "caution": "Some of these results are doubtful; see the notes after them.", "values": {"plasma_frequency_eV": 3.67, "rms_fermi_velocity_1e5_m_per_s": 4.95, "resistivity_times_mean_free_path_1e-16_ohm_m2": 19.6, "lowest_plasma_frequency_eV": 3.65, "highest_plasma_frequency_eV": 3.71, "resistivity_times_mean_free_path_along_best_axis_1e-16_ohm_m2": 19.2, "resistivity_times_mean_free_path_along_worst_axis_1e-16_ohm_m2": 19.8}, "structure": {"cell": {"a": 3.35, "c": 6.736}, "sites": [["Sc", "2g", 0, 0, 0.2448], ["Ga", "1c", 0.5, 0.5, 0], ["Al", "1d", 0.5, 0.5, 0.5]], "relaxed_in": "r²SCAN", "starting_structure": "a calculated one from the Alexandria database"}, "ground_state": {"method": "r²SCAN", "program": "dft", "energy_above_hull_meV_per_atom": 55, "magnetic_order": "none"}, "notes_on_the_results": {"notes": ["The plasma frequency is 3.65 eV in the ab plane and 3.71 along c, with a root mean square of 3.67. On their own k-mesh, these sums have 0.40 states per eV and atom at the Fermi level.", "The resistivity times λ is 19.8 × 10⁻¹⁶ Ω m² in the ab plane and 19.2 along c, with a harmonic mean of 19.6.", "A check of the slopes at some points suggests that the interpolation makes the plasma frequency about 4% too low."]}, "run_times": {"this_property": ["r²SCAN single point with band energies, 8 runs (4 atoms, 576 k-points): from 8 s (bands at 105 k-points) to 14 s (bands at 320 k-points) on 4 vCPUs (AMD EPYC), summing to 92 s.", "r²SCAN single point with band energies, 6 runs (4 atoms, 576 k-points): from 8 s (bands at 1,575 k-points) to 17 s (bands at 3,826 k-points) on 16 vCPUs (AMD EPYC), summing to 72 s.", "BoltzTraP2, band interpolation and Boltzmann transport, 4 runs (4 atoms, 4 bands): from 8 s (605 irreducible k-points) to 28 s (1,575 irreducible k-points) on 4 vCPUs (AMD EPYC), summing to 58 s.", "BoltzTraP2, band interpolation and Boltzmann transport, 2 runs (4 atoms, 4 bands): 2.2 min (4,200 irreducible k-points) and 12 min (11,480 irreducible k-points) on 32 vCPUs (AMD EPYC).", "Together these used 8.1 vCPU-hours."]}}